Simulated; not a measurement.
{"formula": "CoAl2O4", "space_group": "Fd-3m", "property": "relaxed structure and formation energy", "method": {"name": "r²SCAN+U (U = 2.3 eV on Co)", "program": "dft", "known_error": "On oxides and halides with a U in our tests, it missed measured formation enthalpies by 0.03 eV per atom and volumes by 1% on average. Its competing phases and elements may have used one too. Put on one zero, their energies agreed within 0.13 meV per atom in nine of ten, but about one magnetic run in fifty ended in another state."}, "notes": ["A learned potential took the relaxation's first steps, and DFT finished it. No distortion of lower symmetry was looked for, except any that an order of spins or orbitals brings, so the crystal may be unstable against one.", "The hull is built from a list of measured and predicted phases of these elements, in the same method. Most of those were relaxed by a learned potential and then loosely by DFT, which in a few left the potential's cell as it was.", "The energies of the metals with a U, and of O₂, F₂ and Cl₂, each have a shift that is fitted to measured formation enthalpies.", "The formation energy is relative to Co's fitted energy, fcc Al and O₂'s fitted energy.", "In our tests on oxides, the gap in r²SCAN with a U missed measured ones by 0.5 eV on average, and was about as often too wide as too narrow.", "r²SCAN+U can choose the wrong magnetic order, or give one to a crystal that really has none."], "caution": "Some of these results are doubtful; see the notes after them.", "structure": {"origin_choice": 2, "cell": {"a": 8.107}, "sites": [["Co", "8a", 0.125, 0.125, 0.125], ["Al", "16d", 0.5, 0.5, 0.5], ["O", "32e", 0.2647, 0.2647, 0.2647]], "relaxed_in": "r²SCAN+U (U = 2.3 eV on Co)", "before_relaxation": {"source": "a calculated one from the Materials Project", "space_group": "Fd-3m", "origin_choice": 2, "cell": {"a": 8.08}, "sites": [["Co", "8a", 0.125, 0.125, 0.125], ["Al", "16d", 0.5, 0.5, 0.5], ["O", "32e", 0.2645, 0.2645, 0.2645]]}}, "values": {"formation_energy_eV_per_atom": -2.833, "energy_above_hull_meV_per_atom": 0, "band_gap_eV": 4.04, "gap_is_direct": false, "least_direct_gap_eV": 4.11, "density_g_per_cm3": 4.41, "volume_Å3_per_atom": 9.52, "magnetic_order": "antiferromagnetic", "kind_of_order_is_decided_in_this_method": true, "net_moment_μB_per_formula_unit": 0.0, "dimensions_of_bonding": 3, "is_polar": false, "nearest_neighbours_Å": {"Al–O": 1.92, "Co–O": 1.96}, "neighbours": {"Co": "4 O at 1.96 Å [CoO₄ tetrahedron]", "Al": "6 O at 1.92 Å [AlO₆ octahedron, angles 83 to 97°]", "O": "3 Al at 1.92 Å and 1 Co at 1.96 Å"}, "shortest_distances_of_other_pairs_Å": {"Al–Al": 2.87, "Co–Al": 3.36, "Co–Co": 3.51}, "lowest_mixture_of_other_formulas": [{"formula": "Al2O3", "space_group": "R-3c", "share_of_atoms": 0.714, "formation_energy_eV_per_atom": -3.397, "structure_is_from": "the Materials Project"}, {"formula": "CoO", "space_group": "P6_3mc", "share_of_atoms": 0.286, "formation_energy_eV_per_atom": -1.233, "structure_is_from": "the Materials Project"}], "energy_above_that_mixture_meV_per_atom": -54}, "measured": ["The measured magnetic order is antiferromagnetic, collinear, with the two Co sublattices antiparallel, at 3 K, by neutron diffraction, on a powder (Roy et al., arXiv:1308.5238, 2013).", "The measured Néel temperature is 9.8 K, with about 6% of the Co swapped with Al, by NMR and neutron diffraction, on a powder (Roy et al., arXiv:1308.5238, 2013).", "The measured Weiss temperature is −109 K, by SQUID magnetometry, on a powder (MacDougall et al., arXiv:1103.0049, 2011).", "The measured melting point is 2228 K (quoted by D'Ippolito et al., American Mineralogist, 2012).", "The measured mean linear thermal expansion is 8.72 × 10⁻⁶/K, from 298 to 1,273 K, by high-temperature x-ray diffraction (Zaplatynsky, NASA Technical Note D-6174, 1971).", "The measured highest Raman-active phonon that isn't an LO mode is 755 cm⁻¹, at room temperature, by Raman spectroscopy, on a single crystal (D’Ippolito et al., Journal of Raman Spectroscopy, 2015).", "The measured static permittivity is 9.34, by microwave dielectric measurement, on a ceramic (Ding et al., Journal of Materials Science Materials in Electronics, 2021).", "The measured hyperfine field of its Co atoms is 4.33 T, at 1.6 K, by zero-field NMR, on a powder (Roy et al., arXiv:1308.5238, 2013).", "The measured elastic constants are C₁₁ = 290.5 GPa, C₁₂ = 170.3 GPa and C₄₄ = 138.6 GPa, by an ultrasonic method, on a single crystal (Li et al., Journal of Materials Science, 1991). In a magnet, the spins and their domains can soften a measured modulus.", "A real order can be non-collinear, or repeat over a longer distance than any of the few arrangements that are calculated.", "Measured on Al2CoO4 (Fd-3m): band gap 3.9 eV (powder, nanostructure, diffuse reflectance).", "Measured: density 4.37 g/cm³ (cubic).", "Measured: density 4.37 g/cm³ (293 K).", "Measured: density 4370 kg/m³ (291 K).", "Measured: formation enthalpy -2.8829 eV/atom (298 K).", "Measured: formation enthalpy -1947 kJ/mol (298 K).", "Measured: formation enthalpy -1946.8 kJ/mol (cubic, 298 K)."], "notes_on_the_results": {"notes": ["Through its 4 O, Co shares corners with 12 Al. Through its 6 O, Al shares edges with 6 Al, and corners with 6 Co.", "The CoO in the mixture lies 4 meV per atom below its usual form, which is in space group Fm-3m (COD 1533087).", "Another structure of this formula, one from the Materials Project in space group P3m1, lies 14 meV per atom above the crystal.", "The relaxed crystal is itself among the listed phases, one from the Materials Project, and the Materials Project or the COD lists a sample in its space group.", "Occupations of the d shells' natural orbitals, out of 1 for each spin, with U = 2.3 eV on Co: Co, majority 1.00 × 2, 0.99 × 3 and minority 1.00 × 2, 0.09 × 3.", "The electrons with a U may settle in several states, and this is the lowest that a search found in this cell.", "The band gap is indirect, from X to L. The least direct gap lies at X."]}, "run_times": {"relaxation_and_ground_state": ["r²SCAN+U single point, 12 runs (spin-polarised): from 4 s (14 atoms, 4×4×4 k-mesh) to 16 s (28 atoms, 32 k-points, light settings) on 4 vCPUs, summing to 1.8 min.", "r²SCAN+U search for the lowest filling of the orbitals, 2 runs (14 atoms, 16 k-points, spin-polarised, light settings): 4 to 19 s each on 4 vCPUs (Intel Xeon).", "r²SCAN+U relaxation (14 atoms, 4×4×4 k-mesh, spin-polarised, 5 steps): 11 s on 4 vCPUs (Intel Xeon 6975P-C).", "r²SCAN+U single point (14 atoms, 4×4×4 k-mesh, light settings): 2 s on 4 vCPUs (AMD EPYC 9R45).", "r²SCAN+U single point with band energies, 2 runs (14 atoms, 7×7×7 k-mesh, spin-polarised): 17 s (bands at 13 k-points) and 30 s (bands at 34 k-points) on 4 vCPUs (Intel Xeon).", "r²SCAN+U single point with band energies (14 atoms, 7×7×7 k-mesh, bands at 20 k-points, spin-polarised): 3 s on one H100 GPU.", "Together these used 13 vCPU-minutes and 3 s of an H100."]}}